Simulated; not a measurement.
{"formula": "In2Bi", "space_group": "Immm", "property": "optical response and colour of a metal", "method": {"name": "r²SCAN+rVV10", "program": "dft", "known_error": "In our tests on 21 metals, its reflectance near 633 nm missed the measured one by 4 percentage points in the median, but by 19 to 28 in copper, TiN and AuAl₂, and in an earlier test by 38 in VN."}, "notes": ["The spectrum is that of independent particles, without local fields or spin–orbit coupling. The free electrons' damping isn't calculated, but taken as 0.1 eV. The transitions between bands are smeared by 0.1 eV, and their lifetimes, which would smooth peaks and dips, are left out.", "A reflectance is a flat surface's at normal incidence, and the colour is that of its mirror reflection in daylight. They and ε are means over polarisations. The film is free-standing and has that mean ε, and the sunlight is AM1.5G. The sphere is far smaller than the wavelength, and a value for a range is a mean over photon energy. The dip is the lowest clear local minimum from 390 to 750 nm, and its place is only rough.", "The lowest plasmon is taken as the first energy at which ε₁ rises through zero with an ε₂ under 2, or under 5 if that zero is sharp. The strongest peak of energy loss can lie far higher. Over 8 eV ε₁ often grazes zero, so the plasmon can be many eV wide, and another zero could have counted. Its energy hasn't been tested against measurement."], "structure": {"cell": {"a": 3.18, "b": 4.141, "c": 13.095}, "sites": [["In", "4i", 0, 0, 0.322], ["Bi", "2b", 0, 0.5, 0.5]], "relaxed_in": "r²SCAN+rVV10", "starting_structure": "a calculated one from the Alexandria database"}, "values": {"unscreened_plasma_energy_of_free_electrons_eV": 8.51, "least_unscreened_plasma_energy_over_polarisations_eV": 6.67, "polarisation_of_plasmon_and_onset": "along a", "lowest_plasmon_eV": 12.01, "interband_onset_eV": null, "reflectance_percent": {"450 nm": 76, "550 nm": 78, "633 nm": 81, "650 nm": 82}, "permittivity_at_633_nm": {"ε1": -26, "ε2": 20}, "dip_in_reflectance": {"wavelength_nm": 490, "reflectance_percent": 75}, "interband_ε2": {"0.5 eV": 45, "0.75 eV": 27, "1 eV": 37, "1.25 eV": 44, "1.5 eV": 32, "2 eV": 18, "3 eV": 9.3, "5 eV": 2.8}, "plasmonic_quality_−ε1/ε2_at_633_nm": 1.3, "colour_CIELAB": {"L*": 91, "a*": 2, "b*": 2, "C*": 3}, "sunlight_absorbed_by_an_opaque_piece_percent": 18, "daylight_through_a_10_nm_film_percent": 18, "width_of_hyperbolic_range_eV": 0.0, "absorption_of_a_small_sphere_in_water_um2_per_um3": {"400 to 700 nm": 8.7, "700 to 1350 nm": 1.7}, "mean_interband_ε2_from_800_to_2500_nm": 36}, "ground_state": {"method": "r²SCAN+rVV10", "program": "dft", "energy_above_hull_meV_per_atom": 44, "magnetic_order": "none"}, "notes_on_the_results": {"notes": ["The free electrons' plasma energy is 8.51 eV (9.5 along a, 9.0 along b and 6.7 along c). The plasmon is given for light polarised along a, where the crystal conducts best. With the transitions between bands, the lowest plasmon lies at 12.01 eV, where that polarisation's ε₁ rises through zero and ε₂, with the free electrons' part, is 0.39.", "Up to 8 eV, the mean ε₂ of the transitions between bands has local peaks of 45 at 1.2 eV and 3.3 at 5.2 eV. For light polarised along a, the ε₂ of the transitions between bands is already over 1 at 0.3 eV, the lowest energy that is looked at, so no onset is given. A clear window, in which it stays under 1 just above the plasmon, is looked for only where the plasmon lies under 5 eV.", "At 633 nm, depending on the polarisation, it reflects 83% along a, 84% along b and 77% along c, a contrast of 8 points by the unrounded values.", "The absorption of a small sphere of it in water has no strong, clear peak between 0.5 and 5 eV, but rises to 136 μm² per μm³ by 5 eV. The sphere's plasmon needs ε₁ near −3.5 and a small ε₂.", "From 0.89 eV to 1.16 eV, ε₁ is negative for one polarisation and positive for another. But to count as hyperbolic it has to be larger in size than ε₂ in both, and no such range is 0.05 eV wide. Within that stretch it comes nearest at 1.00 eV, where ε is −89 + 28i along a, −69 + 45i along b and 15 + 60i along c.", "The remaining notes are on the crystal's structure and ground state.", "The crystal's relaxation began in space group P2/c with 6 atoms in the primitive cell, and ended within 0.03 Å of the higher symmetry of space group Immm."]}, "run_times": {"this_property": ["r²SCAN+rVV10 single point with independent-particle optics (3 atoms, 768 k-points, 384-point k-mesh for the optics, 48 bands, k·p interpolation between the k-points): 22 s on 4 vCPUs (AMD EPYC)."]}}